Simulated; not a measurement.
{"formula": "CmFeC2", "space_group": "Amm2", "property": "plasma frequency and Fermi velocity", "method": {"name": "r²SCAN", "program": "The DFT code and BoltzTraP2 26.3.1", "known_error": "In our tests on 28 metals, its plasma frequencies missed the measured ones by 13% in the median and were mostly too high, most of all in the magnets Fe and FeSn, at 1.7 and 2.6 times the measured."}, "notes": ["BoltzTraP2 interpolated the bands from 3122 irreducible k-points. The sums over the Fermi surface are at 300 K, without spin–orbit coupling, averaged over magnetic domains. The plasma frequency is Drude's, unscreened. All electrons are taken to have one mean free path λ, which isn't calculated. Correlations that make electrons heavier are left out.", "In reality an actinide's 5f bands are much changed by spin–orbit coupling and by correlation, which are left out, so these figures are only a rough guide wherever those bands reach the Fermi level.", "These are the figures of the magnetic order that is given, and can change much with that order.", "The remaining notes are on the crystal's structure and ground state.", "Nearly all the compounds of Cm from which the hull is built are copies of like elements' compounds, so a missing competing phase is likelier than usual.", "r²SCAN puts the magnetic metals Cr, Fe and Co too low in energy beside many of their compounds, so one that has been made can seem unstable, most of all where that element is among its competing phases.", "r²SCAN can give a metal moments that are too large, or that the real one lacks, and can choose the wrong order."], "caution": "Some of these results are doubtful; see the notes after them.", "structure": {"cell": {"a": 3.864, "b": 4.541, "c": 5.949}, "sites": [["Cm", "2a", 0, 0, 0], ["Fe", "2b", 0.5, 0, 0.4058], ["C", "4e", 0.5, 0.1552, 0.7152]], "relaxed_in": "r²SCAN", "starting_structure": "a calculated one, made by putting other elements into a structure from the Materials Project or the Crystallography Open Database, with its cell estimated from like compounds, by learned potentials and a fit to DFT's volumes"}, "values": {"plasma_frequency_eV": 0.71, "rms_fermi_velocity_1e5_m_per_s": 1.63, "resistivity_times_mean_free_path_1e-16_ohm_m2": 170, "lowest_plasma_frequency_eV": 0.53, "highest_plasma_frequency_eV": 0.84, "resistivity_times_mean_free_path_along_best_axis_1e-16_ohm_m2": 123, "resistivity_times_mean_free_path_along_worst_axis_1e-16_ohm_m2": 280}, "ground_state": {"method": "r²SCAN", "program": "dft", "energy_above_hull_meV_per_atom": 23, "magnetic_order": "antiferromagnetic"}, "notes_on_the_results": {"notes": ["The plasma frequency is 0.84 eV along b, 0.73 along c and 0.53 along a, with a root mean square of 0.71. On their own k-mesh, these sums have 0.095 states per eV and atom at the Fermi level.", "The resistivity times λ is 123 × 10⁻¹⁶ Ω m² along b, 170 along c and 280 along a, with a harmonic mean of 170.", "In this method it has few carriers, whose number rests on a slight overlap of the bands, so these figures are only rough.", "The remaining notes are on the crystal's structure and ground state.", "Another structure of this formula, one built by analogy with a form of SmCoC₂, in space group Cc, lies 19 meV per atom below the crystal.", "In its magnetic order, a distortion strains the crystal by up to 0.9% and shifts atoms by up to 0.02 Å, which is averaged out in the structure that is given."]}, "run_times": {"this_property": ["r²SCAN single point with band energies, 9 runs (8 atoms, 936 k-points, spin-polarised): from 94 s (bands at 320 k-points) to 3.2 min (bands at 781 k-points) on 16 vCPUs (Intel Xeon), summing to 21 min.", "BoltzTraP2, band interpolation and Boltzmann transport, 3 runs (8 atoms, 6 bands): from 3 s (386 irreducible k-points) to 57 s (3,122 irreducible k-points) on 4 vCPUs (AMD EPYC), summing to 67 s.", "Together these used 5.6 vCPU-hours."]}}